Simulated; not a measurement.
{"formula": "Sr3Ag2Ge3", "space_group": "Cmcm", "property": "electric field gradients and quadrupole couplings", "method": {"name": "r²SCAN", "program": "dft", "known_error": "In our tests on 74 crystals, 83 quadrupole couplings of various elements lay typically 10% from the measured ones, and within 25% four times in five, though small ones can be far off."}, "notes": ["The gradients are for atoms at rest. Vzz is the tensor's principal value of largest size. A coupling is the size of eQVzz/h, for the isotope's tabulated quadrupole moment Q (Stone, IAEA, INDC(NDS)-0833, 2021). A site's number counts its element's sites in the structure's order."], "caution": "Some of these results are doubtful; see the notes after them.", "structure": {"cell": {"a": 4.586, "b": 11.414, "c": 16.058}, "sites": [["Sr", "4c", 0, 0.0874, 0.25], ["Sr", "8f", 0, 0.3665, 0.1012], ["Ag", "8f", 0, 0.34, 0.6123], ["Ge", "4c", 0, 0.7954, 0.25], ["Ge", "8f", 0, 0.0844, 0.0456]], "relaxed_in": "r²SCAN", "starting_structure": "a calculated one from the Alexandria database"}, "values": {"sites": {"Sr1": {"Vzz_1e21_V_per_m2": 1.25, "asymmetry": 0.05, "isotope": "87Sr", "quadrupole_coupling_size_MHz": 9.24, "highest_NQR_line_MHz": 1.54}, "Sr2": {"Vzz_1e21_V_per_m2": 2.3, "asymmetry": 0.38, "isotope": "87Sr", "quadrupole_coupling_size_MHz": 17.0, "highest_NQR_line_MHz": 2.8}, "Ag": {"Vzz_1e21_V_per_m2": 16.9, "asymmetry": 0.31}, "Ge1": {"Vzz_1e21_V_per_m2": 3.13, "asymmetry": 0.28, "Vzz_axis": "along a", "isotope": "73Ge", "quadrupole_coupling_size_MHz": 14.9, "highest_NQR_line_MHz": 2.46}, "Ge2": {"Vzz_1e21_V_per_m2": 4.16, "asymmetry": 0.08, "Vzz_axis": "at 80° to its shortest bond (to Ge)", "isotope": "73Ge", "quadrupole_coupling_size_MHz": 19.7, "highest_NQR_line_MHz": 3.29}}}, "ground_state": {"method": "r²SCAN", "program": "dft", "energy_above_hull_meV_per_atom": 28, "magnetic_order": "none"}, "notes_on_the_results": {"notes": ["By Löwdin's projections, Ge1's p orbital along the axis of Vzz holds 1.06 electrons, and the two across it 1.14 each on average; Ge2's p orbital along the axis of Vzz holds 1.03 electrons, and the two across it 1.04 each on average. These counts move charge from anions to cations, so they compare only between sites with like neighbours, and to about 0.03 electron. In our tests an imbalance of under 0.2 electron followed the gradient poorly.", "At Sr1, Sr2 and Ag, a coarser mesh of k-points may change the gradient by up to a quarter, or by 0.04 × 10²¹ V/m² where it is small."]}, "run_times": {"this_property": ["r²SCAN single point with electric field gradients, 2 runs (16 atoms): 18 s (288 k-points) and 30 s (480 k-points) on 16 vCPUs (AMD EPYC).", "r²SCAN single point (16 atoms, 288 k-points): 18 s on 16 vCPUs (AMD EPYC).", "Together these used 18 vCPU-minutes."]}}